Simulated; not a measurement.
{"formula": "TiPtGe", "space_group": "F-43m", "property": "barrier to an atom's migration", "of": {"atom": "Ge", "mechanism": "vacancy", "path": "the easiest"}, "method": {"name": "r²SCAN in a supercell, on paths from nudged elastic bands in the learned potential PET-MAD", "program": "The DFT code, with UPET 0.3.1 and ASE 3.30 for the paths", "known_error": ""}, "notes": ["The barrier is the least energy, above the lowest form of one isolated vacancy, at which the hops that were found join into an endless path. The energy to make the vacancy, its binding to other defects, and zero-point motion are left out.", "The supercell has 48 atoms and repeats every 10.3 Å, with the crystal's lattice held. The supercell is neutral, but its vacancy may pass charge to the crystal's bands, and a real one may be charged.", "The potential's own figures and the size corrections come from structures that the learned potential PET-MAD relaxed and DFT didn't. The potential was trained on r²SCAN.", "Each energy has its own size correction, for the strain between the defect and its periodic copies, which the potential finds in a cell of 192 atoms.", "The search follows a limited number of forms and hops, and can miss a lower path.", "Fixed settings of the search for hops, unless a run says otherwise: BFGS relaxes the defect's forms to 0.015 eV/Å or for 150 steps, whichever comes first. Each hop is first relaxed halfway along, in up to 5 of the roomiest ways past the atoms in between. Only hops that may bear on a barrier, and a few more, get a band, by one of those ways. Another way gets one only if its middle lies below that band's top, so a lower way can be missed. A band starts with 5 to 9 images between its ends, and has springs of 1 eV/Å² and the improved tangent. FIRE moves it to 0.3 eV/Å or for 25 steps, and then, with its top image climbing and looser limits for the others, to 0.04 eV/Å or for 80 steps. A band that passes a resting place is split there. A top image that hasn't settled is then moved on its own, by BFGS. A hop is given up if its ends relax to other places, if over 0.12 eV/Å is left on its top image, or if an atom jumps over 2.2 Å between images. In a larger cell BFGS relaxes each form and saddle to 0.01 eV/Å or for 110 steps, with a saddle kept from moving along its unstable mode, or along its band if none is found. It counts as lost there if its fastest atom's distance to one of its 4 nearest neighbours changes by over 0.3 Å. Any band still running 120 minutes into the search is stopped, and so is any relaxation at 180 minutes.", "Fixed settings of the denser bands in PET-MAD: up to 12 hops that still have no saddle, and may decide the easiest path or the barrier that was asked for, get such bands from two starts, and keep the lower. Those have 7 to 35 images between their ends, whatever number the run has set, and springs of 5 eV/Å². FIRE moves them whole for up to 250 steps, and only then do their top images climb, by BFGS. They are given up 220 minutes into the search, and in this potential the search's other two limits on time are 180 minutes longer than usual.", "Fixed settings of DFT's correction of a hop: it takes up to 10 quasi-Newton steps, which start from the potential's force constants and move no atom over 0.2 Å. They end once the next is predicted to change the energy by under 0.02 eV, or 0.06 after the last that is allowed, and that change is added. A saddle whose first forces reach 0.15 eV/Å (rms) is also tested by a step off it, if any step is left.", "The values leave out spin–orbit coupling.", "The remaining notes are on the crystal's structure and ground state.", "In an intermetallic compound, boride, carbide or silicide of a transition metal, the gap in r²SCAN can be too wide as well as too narrow.", "With spin–orbit coupling a gap in r²SCAN is usually too narrow, so it needn't be nearer the real one than the gap without."], "caution": "Some of these results are doubtful; see the notes after them.", "values": {"barrier_by_its_own_sites_alone_eV": 3.32, "path_crosses_the_crystal": "in all three directions", "hops_calculated_in_DFT": [{"between": "two Ge sites", "length_Å": 4.21, "direction": "along ⟨110⟩", "saddle_above_the_lowest_form_eV": 3.32}], "neighbours_of_the_moving_atom": {"at_the_limiting_saddle": "1 Pt at 2.49 Å and 4 Ti at 2.51 to 2.92 Å", "nearest_other_atom_there": "Ge at 2.90 Å", "nearest_Pt_there_had_they_not_moved": "2.48 Å", "nearest_Pt_when_it_is_on_its_lattice_site": "4 at 2.58 Å"}, "size_correction_in_the_barrier_eV": -0.05, "by_the_learned_potential_alone": {"barrier_by_its_own_sites_alone_eV": 3.17, "energies_along_the_limiting_hop_without_size_correction_eV": [0.0, 0.66, 1.81, 2.63, 3.11, 3.22, 3.16, 2.71, 1.88, 0.69, 0.0], "limiting_hop_bows_by_Å": 1.0}}, "structure": {"cell": {"a": 5.948}, "sites": [["Ti", "4a", 0, 0, 0], ["Pt", "4c", 0.25, 0.25, 0.25], ["Ge", "4b", 0.5, 0.5, 0.5]], "relaxed_in": "r²SCAN", "starting_structure": "a calculated one from the Materials Project"}, "ground_state": {"method": "r²SCAN", "program": "dft", "energy_above_hull_meV_per_atom": 0, "magnetic_order": "none"}, "notes_on_the_results": {"notes": ["Only hops between Ge's own sites were tried, and the limiting one is 4.21 Å long, while Ti has like sites 2.97 Å from them. A path by way of those is probably lower, so this needn't be Ge's real barrier. In three zinc-blende alloys, an ion's barrier by such long hops was 1.7 to 2.3 times that by short ones, at a composition where it had most of the sites.", "The supercell's net moment is 2.0 μB with the vacancy at rest, and 2.0 at the saddle. Each was started from one pattern of spins, and other states of the spins or orbitals, which weren't searched, could shift the barrier.", "On the potential's vacancy and saddle, r²SCAN found forces of 0.17 eV/Å (rms). Relaxing them in r²SCAN moved atoms by up to 0.09 Å. That took 1 step for the vacancy and 1 step for the saddle.", "Of 2 candidate hops, the potential has a finished band for each. With no correction for the cell's size, it has the limiting hop's top at 3.22 eV. The lowest hop that this calculation left to the potential is one of 5.95 Å along ⟨100⟩, with its top at 4.82 eV.", "For such a defect a potential can be much farther from DFT than for a simple ion in a salt. The potential's own barrier is rough, as any over 3 eV is, since a potential learns few cells that are so squeezed.", "In the supercell the potential has 3.22 eV for the saddle that limits its own easiest path, and on the same structures, with no atom moved, a second potential, PET-OMat, has 2.98 eV."]}, "run_times": {"this_property": ["The learned potential PET-MAD, relaxations and nudged elastic bands for a vacancy's hops, then single points of the smaller cell in PET-OMat (47 atoms, at least 2 paths, minima and saddles relaxed again with 191 atoms): 2.6 min on 16 vCPUs (AMD EPYC).", "The learned potential PET-MAD, finite-difference Hessian to precondition DFT's steps, 2 runs (47 atoms): 30 to 34 s each on 4 vCPUs (AMD EPYC).", "r²SCAN single point, 5 runs (47 atoms, 1 k-point, spin-polarised): 44 to 83 s each on 4 vCPUs (AMD EPYC), summing to 4.6 min.", "Together these used 64 vCPU-minutes."]}}